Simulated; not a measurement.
{"formula": "Ag4V2O7", "space_group": "Pbca", "property": "cell", "units": {"volume": "Å³ per atom", "a": "Å", "b": "Å", "c": "Å"}, "notes": ["A calculated cell leaves out zero-point and thermal expansion, unless its method names them.", "The starting structure is a measured one from the Crystallography Open Database, with 208 atoms in the primitive cell.", "The ground states with a U are in PBE+U (U = 2.4 eV on V).", "A method without structure_from relaxed the crystal itself. Its time sums all of its runs on this crystal, with any search of magnetic orders. A method with structure_from starts from that ground state, whose runs its time leaves out, and so does one with relaxed_again_from, which then relaxes the crystal by its own method. Runs on elements and free atoms, which many crystals share, are mostly left out too. Machines differ, so like runs' times can differ severalfold. K-points are counted before symmetry."], "caution": "Some of these results are doubtful; see the notes after them.", "calculated": {"the local density approximation": [{"method": "LDA", "program": "our DFT code", "caution": "Some of these results are doubtful; see the notes after them.", "values": {"volume": 12.73, "a": 11.072, "b": 12.906, "c": 18.531}, "vCPU_hours": 19, "longest_run": "Our DFT code, LDA single point (208 atoms, 8 k-points, spin-polarised, light settings): 9.1 min on 16 vCPUs (AMD EPYC)"}], "GGAs": [{"method": "BLYP", "program": "our DFT code", "caution": "Some of these results are doubtful; see the notes after them.", "values": {"volume": 18.93, "a": 12.077, "b": 16.903, "c": 19.291}, "vCPU_hours": 16, "longest_run": "Our DFT code, BLYP relaxation (208 atoms, 4 k-points, 16 steps): 16 min on 16 vCPUs (Intel Xeon)"}, {"method": "PBE", "program": "our DFT code", "caution": "Some of these results are doubtful; see the notes after them.", "values": {"volume": 15.84, "a": 11.523, "b": 15.1, "c": 18.939}, "vCPU_hours": 13, "longest_run": "Our DFT code, PBE relaxation (208 atoms, 4 k-points, 16 steps): 9.3 min on 16 vCPUs (AMD EPYC)"}, {"method": "PBEsol", "program": "our DFT code", "caution": "Some of these results are doubtful; see the notes after them.", "values": {"volume": 14.03, "a": 11.059, "b": 14.171, "c": 18.625}, "vCPU_hours": 14, "longest_run": "Our DFT code, PBEsol relaxation (208 atoms, 4 k-points, 12 steps): 7.9 min on 16 vCPUs (AMD EPYC)"}, {"method": "revPBE", "program": "our DFT code", "caution": "Some of these results are doubtful; see the notes after them.", "values": {"volume": 19.82, "a": 12.07, "b": 16.905, "c": 20.203}, "vCPU_hours": 15, "longest_run": "Our DFT code, revPBE relaxation (208 atoms, 4 k-points, 31 steps): 16 min on 16 vCPUs (Intel Xeon)"}, {"method": "RPBE", "program": "our DFT code", "caution": "Some of these results are doubtful; see the notes after them.", "values": {"volume": 19.57, "a": 11.86, "b": 16.495, "c": 20.803}, "vCPU_hours": 18, "longest_run": "Our DFT code, RPBE relaxation (208 atoms, 4 k-points, 25 steps): 21 min on 16 vCPUs (Intel Xeon)"}], "GGAs with dispersion forces": [{"method": "PBE+D3", "program": "our DFT code", "caution": "Some of these results are doubtful; see the notes after them.", "values": {"volume": 13.88, "a": 10.816, "b": 14.185, "c": 18.816}, "vCPU_hours": 13, "longest_run": "Our DFT code, PBE+D3 single point (208 atoms, 18 k-points): 8.0 min on 16 vCPUs (Intel Xeon)"}, {"method": "revPBE+D3", "program": "our DFT code", "values": {"volume": 13.72, "a": 10.856, "b": 14.048, "c": 18.715}, "vCPU_hours": 9.3, "longest_run": "Our DFT code, revPBE+D3 relaxation (208 atoms, 4 k-points, 15 steps): 7.6 min on 16 vCPUs (AMD EPYC)"}], "meta-GGAs": [{"method": "r²SCAN", "program": "our DFT code", "values": {"volume": 13.7, "a": 10.783, "b": 14.11, "c": 18.734}, "vCPU_hours": 8.2, "longest_run": "Our DFT code, r²SCAN relaxation (208 atoms, 4 k-points, 15 steps): 8.7 min on 16 vCPUs (AMD EPYC)"}, {"method": "r²SCAN+D3", "program": "our DFT code", "values": {"volume": 13.2, "a": 10.857, "b": 13.623, "c": 18.556}, "vCPU_hours": 8.4, "longest_run": "Our DFT code, r²SCAN+D3 relaxation (208 atoms, 4 k-points, 16 steps): 7.8 min on 16 vCPUs (AMD EPYC)"}, {"method": "r²SCAN+D4", "program": "our DFT code", "values": {"volume": 13.33, "a": 10.804, "b": 13.821, "c": 18.573}, "vCPU_hours": 9.7, "longest_run": "Our DFT code, r²SCAN+D4 relaxation (208 atoms, 4 k-points, 17 steps): 10 min on 16 vCPUs (AMD EPYC)"}, {"method": "r²SCAN+rVV10", "program": "our DFT code", "values": {"volume": 13.15, "a": 10.867, "b": 13.582, "c": 18.533}, "vCPU_hours": 7.6, "longest_run": "Our DFT code, r²SCAN+rVV10 relaxation (208 atoms, 4 k-points, 15 steps): 7.3 min on 16 vCPUs (AMD EPYC)"}], "functionals with a Hubbard U": [{"method": "PBE+U", "program": "our DFT code", "caution": "Some of these results are doubtful; see the notes after them.", "values": {"volume": 15.87, "a": 11.535, "b": 15.094, "c": 18.958}, "vCPU_hours": 14, "longest_run": "Our DFT code, PBE+U relaxation (208 atoms, 4 k-points, 10 steps): 7.8 min on 16 vCPUs (AMD EPYC)"}], "hybrid functionals": [{"method": "B3LYP", "program": "our DFT code", "caution": "Some of these results are doubtful; see the notes after them.", "values": {"volume": 17.09, "a": 10.981, "b": 16.038, "c": 20.18}, "vCPU_hours": 34, "longest_run": "Our DFT code, B3LYP relaxation (208 atoms, 2 k-points, 15 steps): 22 min on 32 vCPUs (AMD EPYC)"}, {"method": "HSE06", "program": "our DFT code", "caution": "Some of these results are doubtful; see the notes after them.", "values": {"volume": 15.9, "a": 10.858, "b": 15.417, "c": 19.761}, "vCPU_hours": 25, "longest_run": "Our DFT code, HSE06 relaxation (208 atoms, 2 k-points, 18 steps): 18 min on 32 vCPUs (AMD EPYC)"}, {"method": "HSE06+D3", "program": "our DFT code", "values": {"volume": 13.42, "a": 10.728, "b": 13.985, "c": 18.599}, "vCPU_hours": 24, "longest_run": "Our DFT code, HSE06+D3 relaxation (208 atoms, 2 k-points, 11 steps): 20 min on 32 vCPUs (AMD EPYC)"}, {"method": "PBE0", "program": "our DFT code", "caution": "Some of these results are doubtful; see the notes after them.", "values": {"volume": 15.78, "a": 10.85, "b": 15.348, "c": 19.715}, "vCPU_hours": 36, "longest_run": "Our DFT code, PBE0 relaxation (208 atoms, 2 k-points, 18 steps): 38 min on 32 vCPUs (AMD EPYC)"}, {"method": "r²SCAN0", "program": "our DFT code", "values": {"volume": 13.72, "a": 10.759, "b": 14.125, "c": 18.773}, "vCPU_hours": 16, "longest_run": "Our DFT code, r²SCAN0 relaxation (208 atoms, 2 k-points, 8 steps): 9.8 min on 32 vCPUs (AMD EPYC)"}]}, "without_a_value": [{"methods": ["AM05 in VASP", "BEEF-vdW in VASP", "vdW-DF2 in VASP", "rev-vdW-DF2 in VASP", "optB88-vdW in VASP", "vdW-DF-cx in VASP", "vdW-DF3-opt2 in VASP", "rVV10 in VASP", "LAK in VASP", "revTPSS in VASP", "PBEsol in VASP", "r²SCAN in VASP", "PBE in VASP"], "why": "It gave no result. It was stopped before it finished."}, {"methods": ["optB86b-vdW in VASP"], "why": "It gave no result. VASP was stopped at our time limit for one cycle."}, {"methods": ["SCAN in VASP"], "why": "It gave no result. VASP ran short of memory."}, {"methods": ["MS2 in VASP"], "why": "It gave no result. VASP ran short of memory or was stopped at our time limit for one cycle."}, {"methods": ["r²SCAN-L in VASP"], "why": "Our set-up doesn't run it."}, {"methods": ["OFR2 in VASP"], "why": "Our set-up doesn't run it."}, {"methods": ["HSEsol in our DFT code", "r²SCANh in our DFT code"], "why": "It gave no result. For this cell, the hybrid's levels need more than 48 GiB of memory, and no run with more gave a result here."}, {"methods": ["r²SCAN in ABINIT"], "why": "It gave no result. Our own script stopped one of ABINIT's runs in the first step of its SCF, because its log had been silent for 30 minutes. It may only have been slow. That is listed as an error, though the stop was ours."}], "notes_on_the_results": {"notes_on_several_methods": [{"methods": ["LDA", "BLYP", "PBE", "PBEsol", "revPBE", "RPBE", "PBE+D3", "PBE+U", "B3LYP", "HSE06", "PBE0"], "note": "Its relaxation moved far from the starting structure, so its bonding may differ from the real crystal's."}]}}